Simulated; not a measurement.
{"formula": "AlVTe2O8", "space_group": "P2_1/c", "property": "relaxed structure and ground state", "method": {"name": "vdW-DF3-opt2", "program": "VASP 6.6.1", "in_general": "The crystal is relaxed with density functional theory in VASP, a plane-wave PAW code, using vdW-DF3-opt2, a nonlocal van der Waals functional, with spin. DFT starts from a learned potential's guess (PET-MAD or PET-OMat) where that lies near the starting structure, and from the starting structure too where the guess goes far. A few collinear magnetic orders are tried wherever a moment survives, and the relaxation keeps the starting symmetry unless such an order lowers it. All this is at 0 K, for perfectly ordered crystals, without zero-point energy, spin–orbit coupling or a Hubbard U. VASP gives the energies, forces and stresses, and our own optimiser moves the atoms and the cell, with the stress corrected for the finite cutoff."}, "values": {"volume_Å3_per_atom": 12.74, "density_g_per_cm3": 5.01, "formation_energy_eV_per_atom": -1.987, "band_gap_eV": 2.53, "least_direct_gap_eV": 2.54, "magnetic_order": "none"}, "structure": {"cell": {"a": 7.844, "b": 4.826, "c": 17.581, "beta": 113.26}, "sites": [["Al", "4e", 0.0114, 0.2441, 0.176], ["V", "4e", 0.2801, 0.2267, 0.429], ["Te", "4e", 0.2054, 0.6738, 0.0676], ["Te", "4e", 0.3388, 0.7435, 0.7809], ["O", "4e", 0.0327, 0.0854, 0.5787], ["O", "4e", 0.1011, 0.0465, 0.9032], ["O", "4e", 0.1004, 0.5594, 0.2514], ["O", "4e", 0.2228, 0.5668, 0.862], ["O", "4e", 0.2344, 0.0648, 0.2114], ["O", "4e", 0.3389, 0.1079, 0.5336], ["O", "4e", 0.3791, 0.5987, 0.1801], ["O", "4e", 0.4553, 0.12, 0.9184]], "relaxed_in": "vdW-DF3-opt2", "starting_structure": "a measured one from the Crystallography Open Database", "before_relaxation": {"space_group": "P2_1/c", "cell": {"a": 7.935, "b": 4.841, "c": 17.697, "beta": 112.86}, "sites": [["Al", "4e", 0.0121, 0.2488, 0.1756], ["V", "4e", 0.2713, 0.2241, 0.4285], ["Te", "4e", 0.2065, 0.6642, 0.0697], ["Te", "4e", 0.3295, 0.7344, 0.7791], ["O", "4e", 0.0339, 0.0806, 0.5798], ["O", "4e", 0.0967, 0.0465, 0.9007], ["O", "4e", 0.0995, 0.5707, 0.2507], ["O", "4e", 0.2224, 0.5689, 0.8616], ["O", "4e", 0.2324, 0.0759, 0.2144], ["O", "4e", 0.3317, 0.1088, 0.534], ["O", "4e", 0.3723, 0.6117, 0.1797], ["O", "4e", 0.4444, 0.1263, 0.9202]]}}, "measured": ["Measured at 298 K: a = 7.935 Å, b = 4.841 Å, c = 17.697 Å and β = 112.86° (Bae et al., Inorganic Chemistry, 2016; COD 4344686). The relaxed volume is 2.4% smaller. In the measured cell, the relaxed fractional coordinates put every atom within 0.11 Å of its measured place. One Te atom's 3 nearest O in the measured crystal lie at a mean of 1.89 Å, and in the relaxed one the same atoms lie at a mean of 1.93 Å. Either the calculation or the measurement may be at fault, since published coordinates are often much less sure than the cell."], "notes_on_the_results": {"notes": ["Relaxed AlVTe₂O₈: space group P2_1/c, 48 atoms in the primitive cell, 12.74 Å³ per atom, 5.01 g/cm³", "Neighbours: Al has 6 O at 1.83 to 2.02 Å [AlO₆ octahedron, uneven bonds, angles 81 to 100°]. V has 4 O at 1.63 to 1.80 Å [VO₄ tetrahedron, uneven bonds]. Te1 has 3 O (1 at 1.91, 1 at 1.94 and 1 at 1.95 Å) [TeO₃ trigonal pyramid]. Te2 has 4 O at 1.89 to 2.15 Å. O1 and O5 have 1 Te at 1.89 to 1.91 Å and 1 Al at 1.83 to 1.96 Å (Te–O–Al 132 to 135°). O2 has 1 V at 1.69 Å and 1 Al at 1.93 Å (V–O–Al 139°). O3 has 2 Al at 1.96 and 2.02 Å and 1 Te at 1.98 Å. O4 has 1 V at 1.78 Å, 1 Al at 1.92 Å and 1 Te at 2.15 Å. O6 has 1 V at 1.80 Å and 1 Te at 1.95 Å (V–O–Te 126°). O7 has 2 Te at 1.94 and 2.06 Å (121° apart). O8 has 1 V at 1.63 Å. The shortest Al–V distance is 3.27 Å and Al–Al 3.61 Å.", "The strongest bonds, judged by their lengths, form layers, and the shortest contact between those is Te–O at 2.63 Å.", "Formation energy: −1.987 eV per atom, from fcc Al (space group Fm-3m), bcc V (space group Im-3m), trigonal Te (space group P3_121) and O₂ molecules.", "Magnetism: no moments survive from a start with parallel spins.", "Band gap (vdW-DF3-opt2): 2.53 eV, indirect, from a point near k = (0, 0.26, 0) to the zone-boundary point k = (0.5, 0, −0.5). The least direct gap is 2.54 eV, at a point near k = (0.43, 0, −0.6). Here k is in the reciprocal axes of the conventional cell."]}, "run_times": {"this_calculation": ["The learned potential PET-OMat, first guess at the structure, which DFT may not use (48 atoms): 19 s on 4 vCPUs (AMD EPYC).", "VASP, vdW-DF3-opt2 single point (48 atoms, 8 k-points, spin-polarised, light settings): 4.3 min on 32 vCPUs (AMD EPYC).", "The learned potential PET-OMat, finite-difference Hessian to precondition DFT's relaxation, 2 runs (48 atoms): 13 to 16 s each on 4 vCPUs (Intel Xeon).", "VASP, vdW-DF3-opt2 relaxation, 2 runs (48 atoms): 14 min (36 k-points, 3 steps) and 19 min (8 k-points, 8 steps) on 32 vCPUs (AMD EPYC).", "VASP, vdW-DF3-opt2 single point with band energies (48 atoms, 18 k-points, bands at 97 k-points): 24 min on 32 vCPUs (AMD EPYC).", "Together these used 33 vCPU-hours."]}}